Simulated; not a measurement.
{"formula": "Tl2MnIn2Cl6", "space_group": "C2/m", "property": "effective masses", "method": {"name": "r²SCAN+U+rVV10 without spin–orbit coupling or phonons, as the bare bands' conductivity masses, averaged over each edge's carriers at 300 K", "program": "The DFT code and BoltzTraP2 26.3.1", "known_error": "We have no test on magnets, whose masses depend strongly on the functional and the U."}, "notes": ["A carrier's mass is the harmonic mean over directions.", "The distance to the next band is the least at one k-point, among the states within 0.1 eV of the edge.", "Spin–orbit coupling on its heavy atoms can change the masses markedly.", "The moments are held in their order, which a real crystal may have lost at 300 K. Another order, even of nearly the same energy, can halve or double a heavy mass.", "Values are capped at 50 mₑ. A heavier mass is only rough, and the interpolation's noise can make it far too light.", "These masses can depend strongly on the U, and with the same U two codes differed by a quarter in one of our tests. Real carriers in such a crystal may hop as small polarons, which are left out.", "The remaining notes are on the crystal's structure and ground state.", "In our tests on five chlorides and bromides, the gap in r²SCAN with a U was up to 1.5 eV too narrow.", "r²SCAN+U+rVV10 can choose the wrong magnetic order, or give one to a crystal that really has none."], "values": {"electron_mass_mₑ": 0.6, "electron_masses_by_direction_mₑ": {"along [10−1]": 0.39, "along b": 0.66, "at 8° from [101]": 1.1}, "electron_density_of_states_mass_mₑ": 0.63, "effective_density_of_conduction_states_at_300_K_per_cm3": 1.3e+19, "distance_to_the_next_conduction_band_of_its_spin_eV": 0.39, "hole_mass_mₑ": 1.1, "hole_masses_by_direction_mₑ": {"along b": 0.54, "at 3° from a": 1.2, "at 3° from the normal to the ab plane": "over 50"}, "hole_density_of_states_mass_mₑ": 1.9, "effective_density_of_valence_states_at_300_K_per_cm3": 6.6e+19, "distance_to_the_next_valence_band_of_its_spin_eV": 0.0}, "structure": {"cell": {"a": 8.2, "b": 11.595, "c": 7.258, "beta": 104.96}, "sites": [["Tl", "4g", 0, 0.2017, 0], ["Mn", "2c", 0, 0, 0.5], ["In", "4h", 0, 0.3562, 0.5], ["Cl", "4i", 0.1645, 0, 0.2437], ["Cl", "8j", 0.1952, 0.1549, 0.6887]], "relaxed_in": "r²SCAN+U+rVV10 (U = 1.7 eV on Mn)", "starting_structure": "a calculated one from the Alexandria database"}, "ground_state": {"method": "r²SCAN+U+rVV10", "program": "dft", "energy_above_hull_meV_per_atom": 68, "magnetic_order": "antiferromagnetic"}, "notes_on_the_results": {"notes": ["Holes: 0.54 mₑ along b, 1.19 at 3° from a and 63 at 3° from the normal to the ab plane, with a harmonic mean of 1.11. Their density-of-states mass, with all bands and valleys, is 1.90 mₑ. At the edge's own wavevector, the next band of its spin lies 0.04 eV lower. Among the states within 0.1 eV of the edge, that vertical distance falls to zero.", "The magnetic cell is twice as large as the crystal's primitive cell. That folds the bands, so the next band can be the same one, brought from another wavevector.", "The remaining notes are on the crystal's structure and ground state.", "The spins lie 7.1 Å or more apart and hardly couple, so they would be paramagnetic at all but the lowest temperatures."]}, "run_times": {"this_property": ["r²SCAN+U+rVV10 single point with band energies, 6 runs (22 atoms, 64 k-points, spin-polarised): from 23 s (bands at 24 k-points) to 3.4 min (bands at 320 k-points) on 16 vCPUs, summing to 11 min.", "BoltzTraP2, band interpolation and Boltzmann transport (22 atoms, 8 bands, 460 irreducible k-points): 17 s on 4 vCPUs (AMD EPYC).", "Together these used 2.8 vCPU-hours."]}}